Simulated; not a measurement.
{"formula": "Ca2Pd5Ga2Al", "space_group": "P4/mbm", "property": "relaxed structure and formation energy", "method": {"name": "r²SCAN", "program": "dft", "known_error": "On alloys and other crystals with few anions or none in our tests, it missed measured formation enthalpies by 0.05 eV per atom and volumes by 1.5% on average. Its competing phases and elements may have used any of our builds. Put on one zero, their energies agreed within 0.13 meV per atom in nine of ten, but about one magnetic run in fifty ended in another state."}, "notes": ["A learned potential took the relaxation's first steps, and DFT finished it. No distortion of lower symmetry was looked for, except any that an order of spins or orbitals brings, so the crystal may be unstable against one.", "The hull is built from a list of measured and predicted phases of these elements, in the same method. Most of those were relaxed by a learned potential and then loosely by DFT, which in a few left the potential's cell as it was.", "In our tests the cohesive energies of 22 transition metals missed by 0.4 eV per atom on average, and a compound carries its elements' errors in proportion.", "The states at the Fermi level are averaged over about 0.1 eV.", "A label such as Pd1 counts that element's sites, in the structure's order.", "Our list of phases has no other structure of this formula, so none was compared."], "values": {"formation_energy_eV_per_atom": -0.751, "energy_above_hull_meV_per_atom": 86, "cohesive_energy_eV_per_atom": 4.14, "band_gap_eV": 0.0, "states_at_fermi_level_per_eV_per_atom": 0.31, "unenhanced_sommerfeld_coefficient_mJ_per_K2_per_mol_of_atoms": 0.74, "density_g_per_cm3": 7.42, "volume_Å3_per_atom": 17.42, "magnetic_order": "none", "dimensions_of_bonding": 3, "is_polar": false, "nearest_neighbours_Å": {"Pd–Ga": 2.49, "Pd–Al": 2.67, "Ca–Ga": 2.86}, "neighbours": {"Ca": "3 Ga (1 at 2.86 and 2 at 3.12 Å), 10 Pd (2 at 3.01, 4 at 3.18 and 4 at 3.22 Å) and 2 Ca at 3.34 Å", "Pd1": "4 Ga at 2.49 Å and 4 Ca at 3.01 Å", "Pd2": "2 Ga at 2.56 Å, 2 Al at 2.67 Å, 3 Pd (2 at 2.95 and 1 at 3.15 Å) and 4 Ca (2 at 3.18 and 2 at 3.22 Å)", "Ga": "6 Pd (2 at 2.49 and 4 at 2.56 Å) and 3 Ca (1 at 2.86 and 2 at 3.12 Å)", "Al": "8 Pd at 2.67 Å [cube]"}, "shortest_distances_of_other_pairs_Å": {"Ga–Ga": 3.34, "Al–Al": 3.34, "Ca–Al": 3.77}, "lowest_mixture_of_other_formulas": [{"formula": "CaPd3Ga2", "space_group": "Imma", "share_of_atoms": 0.5, "formation_energy_eV_per_atom": -0.818, "structure_is_from": "our own calculations"}, {"formula": "CaPd3Al2", "space_group": "Imma", "share_of_atoms": 0.3, "formation_energy_eV_per_atom": -0.888, "structure_is_from": "our own calculations"}, {"formula": "Ca2Pd3Ga", "space_group": "R-3m", "share_of_atoms": 0.2, "formation_energy_eV_per_atom": -0.809, "structure_is_from": "Alexandria"}], "energy_above_that_mixture_meV_per_atom": 86}, "structure": {"cell": {"a": 10.207, "c": 3.344}, "sites": [["Ca", "4g", 0.1737, 0.6737, 0], ["Pd", "2c", 0, 0.5, 0.5], ["Pd", "8j", 0.0573, 0.1963, 0.5], ["Ga", "4g", 0.372, 0.872, 0], ["Al", "2a", 0, 0, 0]], "relaxed_in": "r²SCAN", "before_relaxation": {"source": "a calculated one from the Alexandria database", "space_group": "P4/mbm", "cell": {"a": 10.254, "c": 3.402}, "sites": [["Ca", "4g", 0.1735, 0.6735, 0], ["Pd", "2c", 0, 0.5, 0.5], ["Pd", "8j", 0.0572, 0.1958, 0.5], ["Ga", "4g", 0.3717, 0.8717, 0], ["Al", "2a", 0, 0, 0]]}}, "notes_on_the_results": {"notes": ["The formation energy is relative to fcc Ca, fcc Pd (ferromagnetic in r²SCAN, unlike the real metal; the moments lower that metal by about 10 meV per Pd atom), α-Ga and fcc Al.", "No lower state came from starting with parallel spins."]}, "run_times": {"relaxation_and_ground_state": ["The learned potential PET-MAD, first guess at the structure, which DFT may not use (20 atoms): 20 s on 4 vCPUs (Intel Xeon).", "r²SCAN single point, 2 runs (20 atoms): 22 s (108 k-points, light settings) and 40 s (32 k-points, spin-polarised) on 4 vCPUs (Intel Xeon).", "r²SCAN single point, 3 runs (20 atoms): from 12 s to 24 s (both of those: 108 k-points, spin-polarised, light settings) on 16 vCPUs (Intel Xeon), summing to 51 s.", "r²SCAN relaxation, 2 runs (20 atoms): 20 s (108 k-points, 7 steps) and 30 s (256 k-points, 5 steps) on 16 vCPUs (Intel Xeon).", "r²SCAN single point with band energies (20 atoms, 126 k-points, bands at 96 k-points): 36 s on 16 vCPUs (Intel Xeon).", "Together these used 42 vCPU-minutes."]}}